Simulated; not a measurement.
{"formula": "HgBeTe2", "space_group": "I-42d", "property": "point defect", "of": {"defect": "interstitial Hg"}, "method": {"name": "HSE06 supercell at one k-point, with the atoms held where r²SCAN+rVV10 left them after a search in PBEsol, and corrected for its size", "program": "VASP 6.6.1, with our DFT code for the band gap and the permittivities, and pydefect 0.10.1 for the correction", "known_error": "This sort of defect wasn't checked systematically, but donors' levels deeper than 0.1 eV were 0.3 eV from measured ones on average, and anion vacancies' 0.5 eV."}, "notes": ["Charges from +2 to 0 were calculated, in a supercell of 48 atoms whose images lie 11.3 Å apart. There, at one mean-value k-point, away from Γ, VASP relaxed seven defect structures with PBEsol, and then, with r²SCAN+rVV10, the best at each charge that the defect held. A relaxation stops, often at its first step in the second functional, once it is predicted to gain under 4 meV more in the first or 8 meV in the second, and that gain is counted. One that runs out of steps may have up to 50 meV left. The size correction (after Kumagai and Oba) uses a static permittivity of 14.5 to 15.0 by axis.", "Only its likeliest places were calculated, so a lower one may have been missed. Only the nearest neighbours are listed, so longer bonds may be left out.", "The remaining notes are on the crystal's structure and ground state.", "The gap in r²SCAN+rVV10 is typically 20 to 30% too narrow, by our tests.", "With spin–orbit coupling a gap in r²SCAN+rVV10 is usually too narrow, so it needn't be nearer the real one than the gap without."], "caution": "Some of these results are doubtful; see the notes after them.", "values": {"host_band_gap_eV": 1.91, "stable_charges": [2, 0], "further_charges_may_be_stable": true, "transition_levels": [{"charges": "+2/0", "above_valence_band_eV": 1.09, "below_conduction_band_eV": 0.82}]}, "structure": {"cell": {"a": 6.127, "c": 11.804}, "sites": [["Hg", "4a", 0, 0, 0], ["Be", "4b", 0, 0, 0.5], ["Te", "8d", 0.3021, 0.25, 0.125]], "relaxed_in": "r²SCAN+rVV10", "starting_structure": "a calculated one from the Alexandria database"}, "ground_state": {"method": "r²SCAN+rVV10", "program": "our DFT code", "energy_above_hull_meV_per_atom": 13, "magnetic_order": "none"}, "notes_on_the_results": {"notes": ["VASP then ran HSE06 on three of the defect's structures and on the perfect cell, with the atoms held. Those are the states that were stable in r²SCAN or might become so, and the hybrid hasn't tested any other charge. The valence-band top is the perfect cell's highest level, moved by r²SCAN's step from its k-point to the true top, and the gap of 1.9 eV is HSE06's by our DFT code. These values leave out spin–orbit coupling, which narrows the ground state's gap by 0.27 eV.", "As the Fermi level rises through the gap, the defect's charge goes from +2 to 0. (+2/0) lies 1.09 eV above the valence-band top and 0.82 eV below the conduction-band bottom. It takes more than one electron at once, but there the charge +1 lies 0.03 eV higher, so near that a negative U isn't shown. No negative state was found to be stable in the gap.", "Counting from the valence-band top, the study from r²SCAN+rVV10's energies, in the same gap, has (+2/0) at 1.00 eV.", "At a charge of +2, it has 2 Te at 2.62 Å and 1 Hg at 2.87 Å, and one Hg atom has moved 1.5 Å away from it. At a charge of 0, it has 3 Hg at 2.76 to 3.19 Å, 4 Te at 2.93 to 2.98 Å and 2 Be at 2.96 to 3.16 Å.", "No run was made at a negative charge, since the search stops where PBEsol shows no level of the defect's own for more electrons, so such a state isn't ruled out."]}, "run_times": {"this_property": ["Our DFT code, r²SCAN single point, 2 runs (8 atoms): 9 s (75 k-points) and 15 s (200 k-points) on 4 vCPUs (AMD EPYC).", "Our DFT code, r²SCAN single point with band energies, 3 runs (8 atoms): from 8 s (5×5×5 k-mesh, bands at 4 k-points) to 14 s (75 k-points, bands at 19 k-points) on 4 vCPUs (AMD EPYC), summing to 36 s.", "Our DFT code, HSE06 single point with band energies (8 atoms, 75 k-points, bands at 3 k-points): 49 s on 16 vCPUs (AMD EPYC).", "Our DFT code, r²SCAN DFPT Γ-point phonons, permittivity and Born charges with their ground state (8 atoms, 5×5×5 k-mesh, 7×7×7 k-mesh for the density and further k-points of its own for the field's response): 84 s on 16 vCPUs (AMD EPYC).", "pydefect, finite-size charge corrections, 9 runs: 2 to 3 s each on 4 vCPUs (AMD EPYC), summing to 20 s.", "Its runs, timed or not, include those on the perfect crystal, and the semilocal search for the defect's structures."]}}